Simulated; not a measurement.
{"formula": "Ba2SrCaS4", "space_group": "P2/m", "property": "dielectric response", "method": {"name": "r²SCAN perturbation theory for the field, and r²SCAN+rVV10 finite displacements for the vibrations, at 0 K", "program": "dft", "known_error": "In our tests against measurements, in r²SCAN, electronic permittivities of main-group and closed-shell compounds were typically 4% too high (65 crystals), and static ones under 20 were 4% off (85, mostly measured at room temperature)."}, "notes": ["The indices and the reflectance, at normal incidence, hold well below the gap and above the vibrations, and the polarisability is by Clausius and Mossotti's relation. A single permittivity is a mean over directions, and the single index and the reflectance follow from the mean electronic permittivity. The principal indices are listed lowest first, and the birefringence is their spread.", "Tensors have x along a and y in the plane of a and b, and a Born tensor is that of the atom at its site's listed position, with a row for each direction of the field. An element's sites are numbered in the structure's order.", "The listed frequencies are harmonic, at Γ and transverse, with each degenerate set given once. Stability away from Γ wasn't calculated.", "The remaining notes are on the crystal's structure and ground state.", "The gap in r²SCAN+rVV10 is typically 20 to 30% too narrow, by our tests."], "values": {"static_permittivity": 12.1, "electronic_permittivity": 4.49, "ionic_permittivity": 7.56, "refractive_index": 2.12, "principal_refractive_indices": [2.116, 2.116, 2.126], "birefringence": 0.01, "reflectance_below_the_gap": 0.129, "electronic_polarisability_Å3_per_formula_unit": 29.5, "static_permittivity_tensor": [[12.0, 0, 0], [0, 12.0, 0], [0, 0, 12.1]], "electronic_permittivity_tensor": [[4.48, 0, 0], [0, 4.48, 0], [0, 0, 4.52]], "born_charges_e": [{"site": "Ba1", "mean": 2.6, "tensor": [[2.59, 0, 0.02], [0, 2.52, 0], [0.02, 0, 2.68]]}, {"site": "Ba2", "mean": 2.57, "tensor": [[2.47, 0, -0.02], [0, 2.55, 0], [-0.02, 0, 2.69]]}, {"site": "Sr", "mean": 2.36, "tensor": [[2.43, 0, 0.03], [0, 2.38, 0], [0.03, 0, 2.28]]}, {"site": "Ca", "mean": 2.37, "tensor": [[2.37, 0, -0.03], [0, 2.42, 0], [-0.03, 0, 2.32]]}, {"site": "S1", "mean": -2.47, "tensor": [[-2.48, 0, 0.02], [0, -2.45, 0], [0.02, 0, -2.49]]}, {"site": "S2", "mean": -2.48, "tensor": [[-2.45, 0, -0.02], [0, -2.48, 0], [-0.02, 0, -2.5]]}], "infrared_active_frequencies_cm-1": [71, 71, 94, 97, 101, 114, 136, 156, 167, 170, 183, 193, 197, 206, 221], "permittivity_that_each_adds": [0.0, 0.0, 0.04, 0.07, 0.09, 0.08, 0.0, 1.7, 1.79, 1.71, 0.27, 0.11, 0.64, 0.75, 0.3], "other_optical_frequencies_cm-1": [165, 166, 198, 200, 236, 255], "highest_polar_longitudinal_frequency_cm-1": 292}, "structure": {"cell": {"a": 7.484, "b": 4.322, "c": 7.523, "beta": 109.35}, "sites": [["Ba", "1a", 0, 0, 0], ["Ba", "1e", 0.5, 0.5, 0], ["Sr", "1f", 0, 0.5, 0.5], ["Ca", "1g", 0.5, 0, 0.5], ["S", "2m", 0.2496, 0, 0.7309], ["S", "2n", 0.2631, 0.5, 0.2725]], "relaxed_in": "r²SCAN+rVV10", "starting_structure": "a calculated one from the Alexandria database"}, "ground_state": {"method": "r²SCAN+rVV10", "program": "dft", "energy_above_hull_meV_per_atom": 39, "magnetic_order": "none"}, "notes_on_the_results": {"notes": ["Of the 7.56 that the ions add to the mean permittivity, 1.79 comes from the vibration at 167 cm⁻¹ (kinetic energy 66% S, 20% Sr and 13% Ba), 1.71 from that at 170 cm⁻¹ (62% S and 32% Ca) and 1.70 from that at 156 cm⁻¹ (66% S and 33% Ba). The polar vibrations' mean frequency, weighted by what each adds and taken over inverse squares, is 168 cm⁻¹.", "The lowest optical vibration's kinetic energy is 80% Ba and 11% S, and the highest one's 100% S.", "The structure's symmetry forbids piezoelectricity."]}, "run_times": {"this_property": ["r²SCAN+rVV10 finite-difference Γ-point phonons with their ground state (8 atoms, 60 k-points): 48 s on 16 vCPUs (Intel Xeon).", "r²SCAN DFPT permittivity and Born charges with their ground state (8 atoms, 60 k-points, further k-points of its own for the field's response): 20 s on 16 vCPUs (AMD EPYC).", "Together these used 18 vCPU-minutes."]}}